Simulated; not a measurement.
{"formula": "ZnSe", "space_group": "P6_3mc", "property": "core-level shift in X-ray photoemission", "of": {"line": "Zn 2p", "reference": "zinc, in space group 194"}, "method": {"name": "r²SCAN without spin–orbit coupling, with a core electron taken out of one atom in a supercell of 72 atoms, and the valence electrons relaxed (ΔSCF). Our own script subtracts the reference crystal's result", "program": "VASP 6.6.1, with our DFT code and pydefect 0.10.1 for a charged supercell's images", "known_error": "In our tests on 31 lines of mostly covalent crystals with a gap and no oxygen or halogen, it missed the measured shifts by 0.3 eV on average, usually too high, and by about 0.9 in diamond, AlN and ZnS, while in ionic oxides most shifts were about 1 eV too high."}, "notes": ["The hole leaves the supercell charged. The screening part includes a correction of +0.28 eV for its periodic images, with the electrons' permittivity of 6.3 to 6.4 that our DFT code gives in r²SCAN.", "Counted from the valence band's top, as the known error's measurements of such crystals are too, a shift tells as much of that top as of the atom's charge. Counted from the Fermi level, as most spectra are, the line would lie higher by up to that top's real distance from the conduction band. The top is r²SCAN's, whose error differs between kinds of state, so a small shift between two crystals with unlike tops may be the functional's.", "A positive shift is a higher binding energy than the reference's. The initial-state part is from the level's depth in the ground state, and the screening part is positive where the hole is screened less well than in the reference. Satellites, vibrations and surfaces are left out.", "The level's depth is from the crystal's own cell, and the screening part from two runs of the supercell with the same settings, with the hole and without. There the hole's atom is a species of its own, and the others may have softer PAW files.", "The reference was calculated at its measured structure.", "The remaining notes are on the crystal's structure and ground state.", "The gap in r²SCAN is typically 20 to 30% too narrow, by our tests."], "values": {"binding_energy_from_the_valence_band_top_eV": 1021.25, "binding_energy_shift_eV": -0.55, "initial_state_part_eV": -1.72, "screening_part_eV": 1.17, "counted_from": "the valence band's top", "reference_counted_from": "the Fermi level"}, "structure": {"cell": {"a": 4, "c": 6.57}, "sites": [["Zn", "2b", "1/3", "2/3", 0], ["Se", "2b", "1/3", "2/3", 0.374]], "relaxed_in": "r²SCAN", "starting_structure": "a measured one from the Crystallography Open Database"}, "ground_state": {"method": "r²SCAN", "program": "our DFT code", "energy_above_hull_meV_per_atom": 0, "magnetic_order": "none"}, "run_times": {"this_property": ["Our DFT code, r²SCAN DFPT permittivity and Born charges with their ground state (4 atoms, 245 k-points, 847-point k-mesh for the density and further k-points of its own for the field's response): 41 s on 4 vCPUs (AMD EPYC).", "pydefect, image-charge correction: 2 s on 4 vCPUs (Intel Xeon).", "Its runs, timed or not, include those on its reference."]}}